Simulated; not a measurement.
{"formula": "ZrMn4Al8", "space_group": "I4/mmm", "property": "surface energy and work function", "of": {"face": "(1 1 0)", "termination": "half a plane of Mn, with 2 Al at 0.99 Å beneath it as cut"}, "method": {"name": "r²SCAN on a slab", "program": "dft", "known_error": "In our r²SCAN tests on four faces of Fe and Ni, work functions were 0.25 to 1.0 eV too low, and Fe's mean surface energy matched measurement; other magnets' are untested."}, "notes": ["The slab was started in the crystal's magnetic order, and no other was tried at the face.", "The surface stress is rough: in our test on one face of a metal, it went from 0.8 to 1.9 N/m with the mesh and the thickness.", "The moments are sizes, for each element's outermost atoms, however deep those lie. Each is within a sphere whose radius is about 0.4 of its atom's shortest bond, so a change in that bond at the face changes the value by that alone.", "The cut leaves half of one plane on each side, and a face that ends in a whole plane can have very different values.", "The cut breaks 31.6 Al–Al (2.80 to 3.26 Å), 25.3 Mn–Al (2.54 to 2.64 Å) and 6.3 Zr–Mn (3.33 Å) bonds per nm², for the two new faces together.", "The slab is bare and stoichiometric. A learned potential (PET-OMat) chose its cut and starting positions, from which r²SCAN relaxed it. A reconstruction may have been missed, and no other thickness was tried.", "The remaining notes are on the crystal's structure and ground state.", "r²SCAN can give a metal moments that are too large, or that the real one lacks, and can choose the wrong order."], "values": {"surface_energy_J_per_m2": 1.81, "work_function_eV": 4.14, "tensile_surface_stress_averaged_over_directions_N_per_m": 1.2, "outer_atoms_move_out_from_slab_middle_A": {"Mn": 0.05}, "moment_within_spheres_of_topmost_atoms_μB": {"Mn": 3.82, "Zr": 0.25}, "their_moment_within_spheres_in_the_crystal_μB": {"Mn": 2.66, "Zr": 0.33}}, "structure": {"cell": {"a": 8.674, "c": 5.159}, "sites": [["Zr", "2a", 0, 0, 0], ["Mn", "8f", 0.25, 0.25, 0.25], ["Al", "8i", 0.338, 0, 0], ["Al", "8j", 0.2798, 0.5, 0]], "relaxed_in": "r²SCAN", "starting_structure": "a calculated one, made by putting other elements into a structure from the Materials Project or the Crystallography Open Database and relaxing it with the learned potential PET-OMat", "slab": {"atoms": 52, "thickness_A": 12.3, "surface_cell": {"a": 5.16, "b": 12.27, "gamma": 90.0}}}, "ground_state": {"method": "r²SCAN", "program": "dft", "energy_above_hull_meV_per_atom": 33, "magnetic_order": "ferromagnetic"}, "notes_on_the_results": {"notes": ["Another cut of this face gives 1.81 J/m², as the mean of its two sides."]}, "run_times": {"this_property": ["The learned potential PET-OMat, first guess at the structure, which DFT may not use (13 atoms): 8 s on 4 vCPUs (AMD EPYC).", "The learned potential PET-OMat, screening and relaxations of candidate slabs, 3 runs (at most 96 atoms): from 75 s (1 face) to 3.5 min (12 faces) on 16 vCPUs (AMD EPYC), summing to 6.0 min.", "r²SCAN relaxation in a fixed cell, 5 runs (spin-polarised, cell with vacuum): from 82 s (26 atoms, 49 k-points, 5 steps) to 12 min (78 atoms, 18 k-points, 6 steps) on 16 vCPUs (Intel Xeon), summing to 21 min.", "r²SCAN single point, 10 runs (spin-polarised): from 30 s (13 atoms, 11×11×11 k-mesh) to 16 min (78 atoms, 45 k-points, cell with vacuum) on 16 vCPUs, summing to 37 min.", "Together these used 17 vCPU-hours.", "These runs were for 5 cuts of its faces together."]}}